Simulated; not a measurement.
{"material": "amorphous SiO₂/largely crystalline HfO₂ with an oxide layer of 50% Dy and 50% Mg", "family": "dipole layers between amorphous silica and largely crystalline hafnia", "design": {"dopant": "Mg", "codopant": "Dy", "share": 50}, "added_cations_1e14_per_cm2": {"Dy": 3.63, "Mg": 3.63}, "method": "Learned potentials made this structure. NEP89 quenched the two films, and PET-MAD relaxed them, and then, with every mass set to 25 u, melted the middle of the stack at 5000 K, held it at 3200 K for 4.5 ps, cooled it to 1400 K in 9 ps and then to 100 K, and relaxed it. r²SCAN in our DFT code at 500 eV (PAW, Γ point, dipole correction) then relaxed it for up to 12 steps, towards 0.12 eV/Å. Atoms tagged 0 stayed where the potentials put them, and those tagged 2 moved as one body. The undoped stacks' and crystalline oxides' values were calculated beforehand in our DFT code, with the same PAW files. A threshold shift is the vacuum step of a blank, which is the same stack with a layer of HfO₂, less this stack's. The learned potential is poor for open 4f shells, so it melted Y in place of Dy, and only the DFT relaxation tells the two apart. There Dy is trivalent, with its 4f electrons held in the core, so their levels are left out of the gap.", "check_against_measurements": "This method missed its check: for six elements, differences between mean shifts were 0.32 V off, where 0.25 was allowed and predicting no change gives 0.44. That supports a large change's direction, and not its size. The other quantities are unchecked. Measured with Dy alone, in other stacks: about −0.25 V from a 1 nm cap, of which an unknown share reached the interface (Van Elshocht et al., Journal of Vacuum Science and Technology B 27, 209, 2009).", "limits": "There is no silicon channel, gate metal or fixed charge, and the layer was put at the interface by hand. The potentials have no explicit long-range electrostatics. PET-MAD's energies favour large dipoles more than r²SCAN's do, so it probably exaggerates differences between layers. The slab's free faces can set its gap. The melt's height is fixed by an assumed volume for each oxide, which the added thickness mostly repeats.", "note": "This is one small glass. Its step scatters from glass to glass by 0.6 to 1.2 V, depending on the layer, so only the mean of many is a prediction. A state's shares are as our DFT code divides it among the atoms, and another division would give other shares.", "caution": "Some of these results are doubtful; see the notes after them.", "zero_of_the_shifts": "The blank only adds HfO₂ to HfO₂, which should shift nothing, yet its vacuum step lies 0.26 ± 0.05 V from that of the stack with no layer, for an unknown cause. So the zero of these shifts is unsure by about that much, and those from the blank were mostly more negative than the measured ones.", "threshold_shift_of_all_cells_V": {"mean": -0.388, "standard_error": 0.078, "cells": 128, "mean_from_the_stack_with_no_layer": -0.124}, "r2SCAN": {"vacuum_step_hafnia_less_silica_eV": -1.053, "slab_gap_eV": 4.069, "highest_filled_state_shares": {"Si": 0.0, "O": 0.96, "Hf": 0.02, "Dy": 0.01, "Mg": 0.0}, "lowest_empty_state_shares": {"Si": 0.0, "O": 0.39, "Hf": 0.61, "Dy": 0.0, "Mg": 0.0}, "threshold_shift_V": -0.343, "largest_force_left_eV_per_angstrom": 0.102, "dopants": {"Dy": {"effective_coordination_number": 5.33, "oxygen_bond_angstrom": 2.288, "share_of_its_oxygens_on_Si": 0.45, "share_of_its_oxygens_on_Hf": 0.65}, "Mg": {"effective_coordination_number": 4.33, "oxygen_bond_angstrom": 2.013, "share_of_its_oxygens_on_Si": 0.5, "share_of_its_oxygens_on_Hf": 0.56}}, "Si_O_Si_bridges": 42, "oxygens_on_one_Si": 12, "O_O_bonds": 0}, "structure_from_the_learned_potentials": {"cell_angstrom": [10.5, 10.5, 29.0], "elements": "Si O O Si O O O O O O O O O O Si O O O O Si O Si O Si O O O Si O O Si O Si Si O O O O O Si O O Si Si Si Si Si O O O O O O Si Si O O O Si Si Si Si O O O O O O Si Si O O O O Hf O O Hf Hf O O Hf O O O O O Hf Hf O O Hf Hf O O Hf O O O O O Hf O O O Hf Hf Hf O O Hf O O O Hf O O O O O O O O Hf O Hf Hf Hf Hf O O O O O O O O Hf Hf Hf Hf O O O Dy O O O O O Dy O Mg O O O Dy Dy O Mg Mg Mg", "tags": "100111110011010010000000101011011001100100010100000110010011110011111001221221222221111112221121211121212221121212221122112211212111221212221111111111111111111111", "positions_angstrom": [[6.024, 5.43, 10.068], [6.033, 1.217, 6.503], [3.886, 8.082, 8.819], [1.496, 1.887, 16.572], [3.253, 2.103, 12.829], [0.244, 8.97, 14.808], [10.003, 0.35, 10.137], [6.876, 6.691, 10.45], [4.447, 2.524, 8.23], [1.002, 2.716, 5.466], [1.444, 3.711, 11.627], [8.685, 2.018, 11.698], [8.086, 0.843, 8.189], [1.534, 7.793, 9.988], [3.244, 1.565, 8.759], [6.092, 9.52, 8.035], [8.212, 3.959, 15.771], [9.304, 9.105, 8.238], [6.905, 5.936, 6.232], [1.547, 9.244, 6.07], [5.449, 5.414, 8.482], [9.769, 4.477, 8.699], [0.288, 3.91, 7.599], [2.596, 6.413, 6.193], [6.478, 9.488, 12.635], [10.462, 9.365, 5.791], [7.669, 9.92, 10.355], [6.982, 0.121, 7.205], [4.04, 5.293, 18.756], [6.858, 4.009, 10.679], [2.14, 1.703, 6.081], [0.838, 1.296, 12.094], [4.242, 6.092, 12.472], [4.805, 9.402, 9.006], [7.857, 9.764, 6.137], [9.005, 3.296, 9.47], [9.316, 4.485, 11.841], [8.753, 5.523, 8.009], [1.642, 5.239, 5.595], [2.091, 2.223, 11.707], [5.622, 3.816, 6.33], [9.032, 7.354, 6.174], [8.516, 5.862, 6.445], [9.843, 0.84, 11.696], [4.952, 2.414, 6.679], [10.033, 8.856, 13.38], [9.152, 8.893, 6.602], [4.192, 6.049, 6.174], [2.104, 0.169, 5.529], [2.278, 7.878, 5.488], [9.487, 4.816, 5.584], [2.778, 1.913, 10.261], [8.873, 7.677, 13.282], [5.515, 5.344, 6.846], [2.284, 7.912, 8.57], [5.122, 9.541, 10.59], [2.138, 6.531, 7.748], [2.01, 1.713, 7.717], [8.792, 10.294, 9.233], [1.576, 7.5, 11.573], [0.342, 4.842, 11.346], [8.384, 3.436, 10.962], [3.814, 0.082, 8.597], [1.738, 9.137, 7.674], [0.21, 5.219, 9.788], [9.372, 10.242, 12.773], [4.7, 5.198, 11.106], [5.996, 1.398, 11.47], [6.417, 10.383, 11.318], [0.465, 4.179, 6.008], [3.65, 2.209, 5.732], [0.856, 6.149, 12.109], [7.342, 10.119, 23.467], [2.094, 3.108, 23.485], [7.467, 8.433, 19.275], [2.094, 10.113, 23.473], [4.537, 6.605, 23.534], [2.262, 8.539, 19.396], [5.966, 3.108, 21.993], [9.781, 3.112, 23.531], [7.341, 3.116, 23.461], [0.721, 10.114, 22.001], [9.783, 6.615, 23.525], [1.553, 5.227, 17.643], [6.298, 4.534, 17.757], [5.712, 1.421, 17.989], [6.248, 8.348, 17.663], [3.835, 0.929, 14.586], [7.534, 4.702, 19.317], [2.094, 6.615, 23.483], [4.537, 3.103, 23.529], [0.723, 3.114, 22.01], [2.224, 4.76, 19.454], [6.68, 4.489, 13.609], [10.106, 4.863, 21.715], [4.909, 9.904, 18.048], [2.13, 8.361, 21.521], [0.895, 10.114, 19.9], [3.41, 2.996, 19.771], [4.114, 10.218, 16.26], [7.378, 8.362, 21.516], [0.039, 6.626, 17.746], [10.105, 8.364, 21.709], [1.233, 6.668, 19.8], [2.133, 4.866, 21.528], [8.636, 8.363, 23.098], [3.386, 1.356, 23.106], [4.676, 3.275, 18.252], [6.681, 6.57, 19.752], [7.38, 4.871, 21.512], [1.99, 1.472, 19.38], [4.537, 10.106, 23.531], [6.137, 3.174, 19.915], [9.783, 10.113, 23.524], [8.633, 1.363, 23.095], [7.377, 1.364, 21.509], [0.661, 1.042, 17.696], [9.215, 5.257, 18.37], [10.105, 1.366, 21.711], [4.85, 1.356, 21.71], [1.97, 0.977, 15.322], [10.321, 6.225, 15.827], [4.855, 4.859, 21.718], [3.386, 8.355, 23.107], [6.099, 10.012, 19.858], [4.953, 6.491, 17.242], [8.633, 4.863, 23.098], [7.282, 1.385, 19.346], [5.968, 10.109, 21.999], [0.892, 3.167, 19.854], [3.908, 8.031, 18.416], [9.231, 7.996, 18.492], [2.13, 1.368, 21.521], [4.854, 8.357, 21.716], [3.612, 5.03, 13.487], [7.343, 6.614, 23.477], [8.45, 2.831, 18.708], [0.724, 6.614, 22.006], [5.972, 6.609, 22.004], [3.389, 4.856, 23.111], [6.251, 4.029, 15.473], [3.32, 10.38, 19.212], [1.206, 8.504, 17.653], [4.28, 4.282, 16.361], [2.26, 8.885, 15.594], [6.392, 6.14, 15.778], [5.445, 7.048, 12.9], [2.833, 2.237, 17.5], [3.382, 6.922, 15.98], [8.42, 10.361, 18.864], [8.416, 5.961, 14.767], [0.756, 3.223, 16.088], [7.192, 7.673, 12.127], [3.496, 9.715, 13.757], [5.341, 2.301, 14.598], [0.797, 8.662, 12.317], [5.316, 3.196, 12.471], [2.365, 5.003, 15.536], [3.152, 7.317, 12.007], [9.534, 3.6, 17.167], [4.602, 8.778, 12.546], [10.188, 9.842, 18.291]]}, "structure_after_r2SCAN": {"cell_angstrom": [10.5, 10.5, 29.0], "elements": "Si O O Si O O O O O O O O O O Si O O O O Si O Si O Si O O O Si O O Si O Si Si O O O O O Si O O Si Si Si Si Si O O O O O O Si Si O O O Si Si Si Si O O O O O O Si Si O O O O Hf O O Hf Hf O O Hf O O O O O Hf Hf O O Hf Hf O O Hf O O O O O Hf O O O Hf Hf Hf O O Hf O O O Hf O O O O O O O O Hf O Hf Hf Hf Hf O O O O O O O O Hf Hf Hf Hf O O O Dy O O O O O Dy O Mg O O O Dy Dy O Mg Mg Mg", "tags": "100111110011010010000000101011011001100100010100000110010011110011111001221221222221111112221121211121212221121212221122112211212111221212221111111111111111111111", "positions_angstrom": [[6.088, 5.491, 10.013], [6.033, 1.217, 6.503], [3.886, 8.082, 8.819], [1.474, 1.969, 16.269], [3.227, 2.23, 12.752], [0.159, 9.037, 14.762], [9.99, 0.415, 10.116], [6.959, 6.75, 10.338], [4.447, 2.524, 8.23], [1.002, 2.716, 5.466], [1.432, 3.79, 11.533], [8.655, 2.076, 11.715], [8.086, 0.843, 8.189], [1.527, 7.81, 9.982], [3.244, 1.565, 8.759], [6.092, 9.52, 8.035], [8.217, 4.003, 15.529], [9.304, 9.105, 8.238], [6.905, 5.936, 6.232], [1.547, 9.244, 6.07], [5.449, 5.414, 8.482], [9.769, 4.477, 8.699], [0.288, 3.91, 7.599], [2.596, 6.413, 6.193], [6.484, 9.625, 12.621], [10.462, 9.365, 5.791], [7.685, 9.896, 10.35], [6.982, 0.121, 7.205], [4.03, 5.39, 18.445], [6.89, 4.069, 10.6], [2.14, 1.703, 6.081], [0.807, 1.387, 12.068], [4.319, 6.162, 12.366], [4.805, 9.402, 9.006], [7.857, 9.764, 6.137], [9.058, 3.295, 9.506], [9.315, 4.556, 11.844], [8.753, 5.523, 8.009], [1.642, 5.239, 5.595], [2.053, 2.301, 11.655], [5.622, 3.816, 6.33], [9.032, 7.354, 6.174], [8.516, 5.862, 6.445], [9.822, 0.912, 11.673], [4.952, 2.414, 6.679], [10.024, 8.913, 13.309], [9.152, 8.893, 6.602], [4.192, 6.049, 6.174], [2.104, 0.169, 5.529], [2.278, 7.878, 5.488], [9.487, 4.816, 5.584], [2.758, 1.933, 10.24], [8.895, 7.74, 13.081], [5.515, 5.344, 6.846], [2.284, 7.912, 8.57], [5.152, 9.539, 10.574], [2.138, 6.531, 7.748], [2.01, 1.713, 7.717], [8.8, 10.302, 9.226], [1.604, 7.547, 11.567], [0.329, 4.929, 11.314], [8.386, 3.492, 10.972], [3.814, 0.082, 8.597], [1.738, 9.137, 7.674], [0.171, 5.301, 9.763], [9.365, 10.296, 12.72], [4.746, 5.281, 11.004], [5.984, 1.465, 11.269], [6.423, 10.454, 11.265], [0.465, 4.179, 6.008], [3.65, 2.209, 5.732], [0.866, 6.206, 12.114], [7.362, 10.246, 23.15], [2.114, 3.235, 23.168], [7.482, 8.552, 18.96], [2.114, 10.24, 23.156], [4.557, 6.732, 23.217], [2.256, 8.654, 19.093], [5.986, 3.235, 21.676], [9.801, 3.239, 23.214], [7.361, 3.242, 23.144], [0.741, 10.24, 21.684], [9.803, 6.742, 23.208], [1.53, 5.325, 17.34], [6.287, 4.654, 17.463], [5.722, 1.53, 17.67], [6.255, 8.468, 17.362], [3.842, 1.004, 14.409], [7.538, 4.822, 19.009], [2.113, 6.742, 23.166], [4.557, 3.23, 23.212], [0.743, 3.241, 21.693], [2.213, 4.879, 19.144], [6.705, 4.522, 13.377], [10.126, 4.99, 21.398], [4.91, 10.005, 17.79], [2.15, 8.488, 21.204], [0.884, 10.229, 19.58], [3.392, 3.106, 19.461], [4.086, 10.273, 16.019], [7.398, 8.489, 21.199], [0.024, 6.736, 17.407], [10.124, 8.491, 21.392], [1.228, 6.786, 19.491], [2.153, 4.992, 21.211], [8.656, 8.49, 22.781], [3.406, 1.482, 22.789], [4.666, 3.363, 17.97], [6.662, 6.689, 19.423], [7.4, 4.998, 21.195], [1.967, 1.577, 19.072], [4.556, 10.232, 23.214], [6.141, 3.288, 19.603], [9.803, 10.24, 23.207], [8.653, 1.49, 22.778], [7.396, 1.491, 21.192], [0.613, 1.179, 17.406], [9.216, 5.378, 18.072], [10.125, 1.493, 21.394], [4.87, 1.483, 21.393], [1.942, 1.0, 15.07], [10.283, 6.26, 15.52], [4.875, 4.986, 21.402], [3.405, 8.482, 22.79], [6.115, 10.136, 19.55], [4.993, 6.595, 16.977], [8.653, 4.99, 22.781], [7.296, 1.505, 19.027], [5.987, 10.236, 21.682], [0.887, 3.286, 19.537], [3.92, 8.138, 18.146], [9.224, 8.111, 18.156], [2.15, 1.495, 21.204], [4.873, 8.484, 21.399], [3.706, 5.058, 13.34], [7.363, 6.741, 23.16], [8.451, 2.955, 18.412], [0.744, 6.741, 21.69], [5.992, 6.736, 21.687], [3.408, 4.983, 22.794], [6.262, 4.068, 15.248], [3.313, 10.495, 18.922], [1.222, 8.601, 17.357], [4.278, 4.321, 16.086], [2.27, 8.954, 15.345], [6.409, 6.205, 15.497], [5.532, 7.122, 12.748], [2.82, 2.316, 17.187], [3.397, 7.003, 15.716], [8.43, 10.476, 18.567], [8.386, 5.951, 14.44], [0.774, 3.313, 15.752], [7.252, 7.839, 11.939], [3.462, 9.832, 13.525], [5.377, 2.346, 14.373], [0.857, 8.73, 12.316], [5.281, 3.257, 12.298], [2.38, 5.064, 15.281], [3.181, 7.36, 11.973], [9.576, 3.708, 16.891], [4.653, 8.832, 12.491], [10.181, 9.947, 17.934]]}, "notes_on_the_results": {"known_limit": "Where our DFT code holds a lanthanide's 4f shell in the core, it uses pslibrary's PAW files with an added f projector. That projector was set by agreement with VASP, so a repeat in VASP isn't wholly independent. "}, "run_times": ["melt and quench of 2 cells with the learned potential PET-MAD, 64 runs (162 atoms): 2,444 to 7,464 s each on 4 vCPUs (AMD EPYC, Intel Xeon).", "r²SCAN relaxation in our DFT code, 128 runs (162 atoms): 111 to 1,557 s each on 16 vCPUs (AMD EPYC, Intel Xeon).", "HSE06 single point in our DFT code, 4 runs (162 atoms): 434 to 1,188 s each on 16 vCPUs (AMD EPYC, Intel Xeon)."]}